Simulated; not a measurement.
{"material": "amorphous SiO₂/largely crystalline HfO₂ with an oxide layer of 75% Rb and 25% Ga", "family": "dipole layers between amorphous silica and largely crystalline hafnia", "design": {"dopant": "Ga", "codopant": "Rb", "share": 75}, "added_cations_1e14_per_cm2": {"Ga": 1.81, "Rb": 5.44}, "method": "Learned potentials made this structure. NEP89 quenched the two films, and PET-MAD relaxed them, and then, with every mass set to 25 u, melted the middle of the stack at 5000 K, held it at 3200 K for 4.5 ps, cooled it to 1400 K in 9 ps and then to 100 K, and relaxed it. r²SCAN at 500 eV (PAW, Γ point, dipole correction) then relaxed it for up to 12 steps, towards 0.12 eV/Å. Atoms tagged 0 stayed where the potentials put them, and those tagged 2 moved as one body. The undoped stacks' and crystalline oxides' values were calculated beforehand in the DFT code, with the same PAW files. A threshold shift is the vacuum step of a blank, which is the same stack with a layer of HfO₂, less this stack's.", "check_against_measurements": "This method missed its check: for six elements, differences between mean shifts were 0.32 V off, where 0.25 was allowed and predicting no change gives 0.44. That supports a large change's direction, and not its size. The other quantities are unchecked. No measured shift was compared for Ga. No measured shift was compared for Rb.", "limits": "There is no silicon channel, gate metal or fixed charge, and the layer was put at the interface by hand. The potentials have no explicit long-range electrostatics. PET-MAD's energies favour large dipoles more than r²SCAN's do, so it probably exaggerates differences between layers. The slab's free faces can set its gap. The melt's height is fixed by an assumed volume for each oxide, which the added thickness mostly repeats.", "note": "This is one small glass. Its step scatters from glass to glass by 0.6 to 1.2 V, depending on the layer, so only the mean of many is a prediction. A state's shares are as the DFT code divides it among the atoms, and another division would give other shares.", "zero_of_the_shifts": "The blank only adds HfO₂ to HfO₂, which should shift nothing, yet its vacuum step lies 0.26 ± 0.05 V from that of the stack with no layer, for an unknown cause. So the zero of these shifts is unsure by about that much, and those from the blank were mostly more negative than the measured ones.", "threshold_shift_of_all_cells_V": {"mean": -1.394, "standard_error": 0.114, "cells": 125, "mean_from_the_stack_with_no_layer": -1.127}, "r2SCAN": {"vacuum_step_hafnia_less_silica_eV": 0.41, "slab_gap_eV": 3.723, "highest_filled_state_shares": {"O": 0.94, "Si": 0.0, "Hf": 0.05, "Rb": 0.01, "Ga": 0.0}, "lowest_empty_state_shares": {"O": 0.65, "Si": 0.22, "Hf": 0.03, "Rb": 0.09, "Ga": 0.01}, "threshold_shift_V": -0.864, "largest_force_left_eV_per_angstrom": 0.093, "dopants": {"Ga": {"effective_coordination_number": 3.93, "oxygen_bond_angstrom": 1.851, "share_of_its_oxygens_on_Si": 0.25, "share_of_its_oxygens_on_Hf": 0.88}, "Rb": {"effective_coordination_number": 5.51, "oxygen_bond_angstrom": 2.936, "share_of_its_oxygens_on_Si": 0.75, "share_of_its_oxygens_on_Hf": 0.53}}, "Si_O_Si_bridges": 42, "oxygens_on_one_Si": 13, "O_O_bonds": 0}, "structure_from_the_learned_potentials": {"cell_angstrom": [10.5, 10.5, 30.0], "elements": "O O Si Si Si O O O Si O O Si O O Si O Si O Si Si O O O O O Si O Si O O O O Si O Si Si O O Si O O O O Si O O O O O O Si O O Si O O O O O O Si O Si O Si Si O O O Si Si O O O O O O O Hf O O Hf O Hf O Hf Hf O Hf O Hf Hf O O Hf O O O Hf O O O O O O Hf O O Hf O O Hf O O Hf O Hf O Hf O Hf Hf Hf O Hf O Hf O O O Hf O O O O O O O O O Hf O O Hf Rb O Rb Rb O Ga Ga Rb O O O O Rb Rb", "tags": "11100011100110011011101000011110000000100010011110101111001111101011100022111121112122111221121122212221122111211111211112212211121212112211111211111111111111", "positions_angstrom": [[4.546, 7.593, 11.713], [9.203, 0.633, 11.162], [0.74, 6.42, 11.334], [5.177, 0.056, 7.222], [10.236, 8.836, 7.608], [8.065, 0.122, 8.921], [2.014, 4.079, 14.543], [1.344, 0.427, 10.848], [7.189, 6.206, 14.68], [1.141, 4.42, 8.002], [4.697, 5.555, 6.042], [2.12, 5.452, 13.685], [0.404, 3.208, 18.494], [2.021, 5.082, 5.637], [1.091, 3.98, 6.436], [0.27, 9.142, 12.645], [3.203, 8.416, 11.427], [6.965, 6.523, 7.185], [9.016, 9.984, 10.072], [4.828, 4.211, 9.769], [0.92, 6.057, 9.762], [5.476, 10.496, 8.785], [8.093, 6.764, 9.562], [4.266, 1.364, 6.823], [8.49, 2.088, 7.193], [3.159, 6.142, 6.168], [2.283, 10.496, 5.852], [5.38, 1.054, 10.096], [1.126, 5.169, 12.304], [1.188, 0.997, 13.426], [5.194, 4.928, 11.165], [9.384, 10.019, 6.812], [2.674, 8.983, 6.366], [4.204, 9.258, 6.943], [2.622, 1.268, 6.836], [8.585, 3.684, 6.849], [8.774, 4.814, 8.029], [2.877, 6.382, 7.755], [2.585, 0.21, 9.822], [6.706, 0.15, 6.616], [2.934, 7.616, 5.484], [1.292, 8.655, 7.197], [0.108, 9.847, 15.225], [8.154, 0.487, 7.343], [1.854, 2.555, 6.257], [8.172, 8.905, 11.003], [3.195, 4.519, 9.585], [1.911, 7.47, 11.549], [8.326, 2.955, 17.182], [9.471, 7.399, 7.415], [8.604, 4.493, 16.78], [7.084, 4.106, 6.258], [6.85, 6.771, 11.84], [10.493, 0.846, 14.625], [5.415, 2.678, 9.808], [3.052, 9.138, 9.919], [10.009, 3.853, 6.002], [5.543, 4.683, 8.405], [2.884, 9.628, 12.496], [9.672, 6.794, 11.602], [8.14, 7.253, 11.092], [3.624, 5.71, 13.127], [1.356, 10.267, 12.381], [2.164, 1.002, 8.395], [5.218, 6.144, 12.326], [2.068, 5.464, 8.818], [9.059, 1.167, 13.877], [3.792, 1.023, 10.511], [8.683, 6.468, 14.129], [8.352, 6.4, 8.048], [6.032, 5.204, 6.932], [10.206, 9.215, 9.189], [9.304, 3.444, 22.872], [1.798, 10.304, 22.253], [9.826, 1.947, 20.678], [6.314, 0.689, 11.337], [8.541, 5.423, 18.068], [6.397, 0.07, 14.244], [3.24, 8.704, 22.702], [8.332, 8.973, 13.761], [5.044, 8.37, 18.4], [9.76, 8.751, 18.042], [9.882, 8.788, 24.516], [5.726, 3.909, 21.285], [1.829, 1.709, 24.178], [3.01, 1.668, 22.515], [1.474, 3.466, 16.535], [4.816, 5.794, 21.691], [7.782, 0.098, 12.726], [4.058, 3.486, 22.668], [8.615, 1.525, 22.667], [0.903, 0.241, 20.254], [9.944, 7.671, 16.274], [6.739, 4.86, 23.412], [5.821, 0.209, 21.708], [10.098, 4.717, 16.163], [9.695, 7.138, 22.631], [7.141, 7.851, 24.443], [5.866, 6.724, 23.491], [6.339, 9.365, 20.332], [9.809, 10.279, 22.377], [1.433, 3.66, 22.378], [1.91, 8.756, 24.332], [6.756, 2.118, 21.941], [7.484, 0.939, 19.223], [0.555, 7.03, 24.092], [1.652, 6.92, 22.393], [2.043, 2.086, 20.627], [8.027, 6.189, 19.756], [2.388, 0.149, 19.037], [1.821, 5.135, 24.401], [10.077, 8.043, 14.244], [0.69, 7.202, 18.34], [4.378, 1.213, 20.832], [9.082, 1.869, 18.711], [7.852, 9.637, 16.891], [8.648, 5.348, 22.633], [7.683, 4.514, 20.928], [0.789, 3.756, 20.383], [2.097, 5.322, 16.981], [6.45, 9.854, 18.374], [2.952, 5.28, 22.692], [0.44, 3.492, 24.072], [3.119, 8.027, 20.719], [8.311, 8.647, 23.038], [9.824, 1.527, 24.36], [3.759, 1.754, 18.957], [10.09, 5.551, 20.634], [6.519, 7.486, 15.427], [7.308, 10.441, 23.036], [5.128, 7.652, 20.274], [9.845, 5.318, 24.413], [5.054, 0.664, 17.889], [5.325, 8.496, 22.254], [7.424, 7.056, 21.878], [4.89, 3.403, 19.595], [3.87, 6.871, 23.753], [4.236, 0.128, 22.94], [6.001, 5.587, 13.715], [10.171, 0.23, 18.456], [1.211, 7.008, 20.302], [6.12, 6.141, 19.463], [2.227, 5.193, 20.469], [0.616, 10.377, 23.966], [3.76, 2.481, 12.973], [3.076, 2.59, 17.23], [10.478, 2.818, 10.053], [5.992, 2.287, 15.908], [0.355, 1.968, 15.702], [7.156, 9.196, 15.228], [0.63, 6.284, 16.638], [9.504, 3.895, 13.565], [1.269, 6.682, 14.443], [7.405, 4.906, 15.724], [0.292, 8.826, 20.145], [8.289, 8.104, 19.079], [2.966, 9.544, 16.579], [4.776, 5.617, 17.172]]}, "structure_after_r2SCAN": {"cell_angstrom": [10.5, 10.5, 30.0], "elements": "O O Si Si Si O O O Si O O Si O O Si O Si O Si Si O O O O O Si O Si O O O O Si O Si Si O O Si O O O O Si O O O O O O Si O O Si O O O O O O Si O Si O Si Si O O O Si Si O O O O O O O Hf O O Hf O Hf O Hf Hf O Hf O Hf Hf O O Hf O O O Hf O O O O O O Hf O O Hf O O Hf O O Hf O Hf O Hf O Hf Hf Hf O Hf O Hf O O O Hf O O O O O O O O O Hf O O Hf Rb O Rb Rb O Ga Ga Rb O O O O Rb Rb", "tags": "11100011100110011011101000011110000000100010011110101111001111101011100022111121112122111221121122212221122111211111211112212211121212112211111211111111111111", "positions_angstrom": [[4.488, 7.655, 11.647], [9.218, 0.689, 11.116], [0.686, 6.468, 11.274], [5.177, 0.056, 7.222], [10.236, 8.836, 7.608], [8.065, 0.122, 8.921], [1.923, 4.268, 14.51], [1.339, 0.515, 10.854], [7.045, 6.479, 14.67], [1.141, 4.42, 8.002], [4.697, 5.555, 6.042], [2.031, 5.583, 13.578], [0.279, 3.559, 18.441], [2.021, 5.082, 5.637], [1.091, 3.98, 6.436], [0.194, 9.266, 12.624], [3.136, 8.467, 11.393], [6.965, 6.523, 7.185], [9.025, 10.004, 10.07], [4.819, 4.231, 9.77], [0.893, 6.094, 9.705], [5.476, 10.496, 8.785], [8.068, 6.774, 9.546], [4.266, 1.364, 6.823], [8.49, 2.088, 7.193], [3.159, 6.142, 6.168], [2.283, 10.496, 5.852], [5.373, 1.081, 10.079], [1.09, 5.182, 12.186], [1.207, 1.082, 13.432], [5.178, 4.952, 11.165], [9.384, 10.019, 6.812], [2.674, 8.983, 6.366], [4.204, 9.258, 6.943], [2.622, 1.268, 6.836], [8.585, 3.684, 6.849], [8.774, 4.814, 8.029], [2.877, 6.382, 7.755], [2.569, 0.26, 9.832], [6.706, 0.15, 6.616], [2.934, 7.616, 5.484], [1.292, 8.655, 7.197], [0.049, 10.026, 15.239], [8.154, 0.487, 7.343], [1.854, 2.555, 6.257], [8.167, 8.936, 10.984], [3.185, 4.53, 9.591], [1.829, 7.547, 11.472], [8.123, 3.276, 17.194], [9.471, 7.399, 7.415], [8.444, 4.793, 16.778], [7.084, 4.106, 6.258], [6.788, 6.812, 11.776], [10.485, 1.022, 14.612], [5.389, 2.701, 9.784], [3.009, 9.188, 9.889], [10.009, 3.853, 6.002], [5.543, 4.683, 8.405], [2.832, 9.662, 12.48], [9.622, 6.814, 11.564], [8.096, 7.295, 11.067], [3.542, 5.784, 13.019], [1.324, 10.347, 12.383], [2.164, 1.002, 8.395], [5.143, 6.223, 12.283], [2.068, 5.464, 8.818], [9.089, 1.369, 13.805], [3.794, 1.047, 10.511], [8.536, 6.681, 14.087], [8.352, 6.4, 8.048], [6.032, 5.204, 6.932], [10.206, 9.215, 9.189], [9.184, 3.859, 22.81], [1.678, 10.72, 22.191], [9.706, 2.353, 20.64], [6.342, 0.761, 11.292], [8.544, 5.768, 18.043], [6.378, 0.369, 14.181], [3.121, 9.12, 22.64], [8.282, 9.175, 13.762], [4.92, 8.749, 18.34], [9.645, 9.15, 17.948], [9.763, 9.203, 24.454], [5.61, 4.292, 21.243], [1.709, 2.125, 24.116], [2.89, 2.083, 22.453], [1.352, 3.74, 16.496], [4.7, 6.213, 21.614], [7.803, 0.269, 12.706], [3.938, 3.902, 22.606], [8.496, 1.94, 22.605], [0.803, 0.653, 20.181], [9.767, 7.886, 16.253], [6.62, 5.276, 23.35], [5.704, 0.604, 21.647], [9.915, 4.942, 16.088], [9.575, 7.553, 22.569], [7.022, 8.266, 24.381], [5.746, 7.14, 23.429], [6.202, 9.737, 20.266], [9.689, 10.695, 22.314], [1.314, 4.075, 22.316], [1.79, 9.171, 24.27], [6.627, 2.524, 21.883], [7.358, 1.27, 19.224], [0.436, 7.446, 24.03], [1.532, 7.335, 22.331], [1.925, 2.492, 20.569], [7.902, 6.589, 19.692], [2.276, 0.56, 18.95], [1.702, 5.55, 24.339], [10.01, 8.171, 14.24], [0.557, 7.591, 18.326], [4.265, 1.613, 20.769], [8.933, 2.228, 18.721], [7.771, 9.966, 16.832], [8.529, 5.763, 22.571], [7.55, 4.925, 20.863], [0.682, 4.162, 20.324], [1.877, 5.636, 16.908], [6.347, 10.201, 18.324], [2.833, 5.696, 22.63], [0.321, 3.908, 24.01], [2.993, 8.441, 20.666], [8.192, 9.063, 22.976], [9.705, 1.943, 24.298], [3.681, 2.123, 18.892], [9.961, 5.954, 20.596], [6.382, 7.794, 15.35], [7.189, 10.856, 22.974], [4.995, 8.036, 20.225], [9.725, 5.734, 24.351], [4.968, 1.031, 17.824], [5.206, 8.911, 22.192], [7.306, 7.476, 21.794], [4.787, 3.802, 19.539], [3.751, 7.286, 23.691], [4.117, 0.544, 22.878], [5.88, 5.799, 13.725], [10.04, 0.627, 18.402], [1.05, 7.424, 20.302], [6.022, 6.561, 19.36], [2.092, 5.611, 20.378], [0.497, 10.793, 23.904], [3.666, 2.595, 12.956], [3.018, 3.009, 17.182], [10.477, 2.937, 10.223], [5.849, 2.62, 15.796], [0.325, 2.175, 15.661], [7.079, 9.48, 15.188], [0.319, 6.482, 16.836], [9.361, 4.129, 13.543], [1.154, 6.857, 14.162], [7.223, 5.242, 15.781], [0.185, 9.246, 20.081], [8.196, 8.5, 19.005], [2.88, 9.665, 16.656], [4.559, 5.801, 17.242]]}, "run_times": ["melt and quench of 2 cells with the learned potential PET-MAD, 64 runs (158 atoms): 2,617 to 5,335 s each on 4 vCPUs (AMD EPYC, Intel Xeon).", "r²SCAN relaxation, 125 runs (158 atoms): 124 to 1,173 s each on 16 vCPUs (AMD EPYC, Intel Xeon).", "HSE06 single point, 4 runs (158 atoms): 615 to 832 s each on 16 vCPUs (Intel Xeon)."]}